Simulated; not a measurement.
{"formula": "Ca4Ta2O9", "space_group": "P6_3/m", "property": "band gap under pressure", "method": {"name": "r²SCAN, from cells of slightly less and more volume with the shape and atoms relaxed, at 0 K", "program": "dft", "known_error": "In our tests of r²SCAN on nine mostly stiff crystals without moments, the gap's dE/d ln V was on average 1.0 eV from the measured one and its dE/dP 7 meV per GPa, though a soft crystal's error per GPa can be many times that."}, "notes": ["The slopes leave out spin–orbit coupling, which can change them.", "The remaining notes are on the crystal's structure and ground state.", "In a wide-gap oxide of Ti, V, Nb, Ta, Mo or W, the gap in r²SCAN is typically 0 to 15% below the measured edge of absorption, by our tests."], "caution": "Some of these results are doubtful; see the notes after them.", "structure": {"cell": {"a": 5.655, "c": 15.022}, "sites": [["Ca", "2a", 0, 0, 0.25], ["Ca", "2b", 0, 0, 0], ["Ca", "4f", "1/3", "2/3", 0.1424], ["Ta", "4f", "1/3", "2/3", 0.6499], ["O", "6h", 0.428, 0.0329, 0.25], ["O", "12i", 0.057, 0.3437, 0.598]], "relaxed_in": "r²SCAN", "starting_structure": "a calculated one from the Alexandria database"}, "values": {"gap_slope_with_pressure_meV_per_GPa": null, "gap_slope_with_log_volume_eV": null, "least_direct_gap_slope_with_log_volume_eV": null, "hydrostatic_bulk_modulus_GPa": null}, "ground_state": {"method": "r²SCAN", "program": "dft", "energy_above_hull_meV_per_atom": 34, "band_gap_eV": 5.07, "band_gap_with_spin_orbit_eV": 5.03, "magnetic_order": "none"}, "notes_on_the_results": {"notes": ["Under pressure the structure rearranges, with atoms moving by up to 0.14 Å, so the numbers that follow may be far off, and don't count as results. With 2% less and more volume (steps of 0.02 in ln V), and the shape and atoms relaxed, the pressure changes by +2.18 and −1.90 GPa, which is a bulk modulus of 102 GPa. Each 1% of volume changes a by 0.21% and c by 0.59%. The r²SCAN gap changes by +6 meV when squeezed and by −18 meV when stretched. Those make no single slope. The squeezed side alone gives a dE/d ln V of −0.32 eV and the stretched side −0.92, and neither counts as a result. The least direct gap changes by +5 meV when squeezed and by −29 meV when stretched. Those make no single slope. The squeezed side alone gives a dE/d ln V of −0.25 eV and the stretched side −1.47, and neither counts as a result.", "The remaining notes are on the crystal's structure and ground state.", "The crystal's relaxation began in space group P-3 with 30 atoms in the primitive cell, and ended within 0.03 Å of the higher symmetry of space group P6_3/m.", "The crystal lies 34 meV per atom above another structure of this formula, one from the Materials Project in space group P2_1/c."]}, "run_times": {"this_property": ["r²SCAN relaxation in a fixed cell, 5 runs (30 atoms, 96 k-points): from 11 s (1 step) to 40 s (8 steps) on 16 vCPUs (AMD EPYC), summing to 2.4 min.", "r²SCAN single point with band energies, 3 runs (30 atoms, 32 k-points, bands at 18 k-points): 9 to 10 s each on 16 vCPUs (AMD EPYC), summing to 29 s.", "Together these used 46 vCPU-minutes."]}}